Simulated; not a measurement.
{"formula": "GaAlSb2", "space_group": "P-4m2", "property": "a dopant's or impurity's charge states, levels and formation energy", "of": {"defect": "interstitial As"}, "series": ["Guests between the atoms in GaAlSb2 (P-4m2)", "As between the atoms in different crystals"], "results": {"r²SCAN+rVV10": {"method": {"name": "r²SCAN+rVV10 supercell at one k-point, searched from several starting structures in PBEsol, corrected for its size, and set against HSE06's band edges, with the energies of the states that are stable or nearly so from a larger supercell of 96 atoms at four k-points", "program": "VASP 6.6.1 for the supercells and the alignment of the band edges, and our DFT code for the host's permittivities, gap in HSE06 and competing phases, with our own scripts for the search, the relaxations and the size correction", "known_error": "As it's run here, against 10 measured levels of interstitials (all in Si or Ge), this method was 0.08 eV off on average, or 7% of the gap (18% at worst), where guessing mid-gap is 27% off. Any that it didn't find in the gap (2) count as at its edge. That passed our mark. The tests of the method as it's run here weren't blind: the calculation, and our rules for which values count, were refined after results on those cases had been seen, though nothing was fitted to them. Formation energies were checked only for 8 interstitial 3d metals in Si, and were 0.43 eV (16%) from measured ones on average, and mostly too low.", "formation_energies": "They are VASP's, all shifted by under 0.01 eV, which is our DFT code's difference from it on single points at a charge of 0, each with its own elements. That is because VASP's PAW files here are lighter."}, "values": {"host_band_gap_in_HSE06_eV": 1.09, "stable_charges": [1, 0, -1], "transition_levels": [{"charges": "+1/0", "above_valence_band_eV": 0.47, "below_conduction_band_eV": 0.63}, {"charges": "0/-1", "above_valence_band_eV": 0.55, "below_conduction_band_eV": 0.54}], "formation_energy_with_fermi_level_at_valence_band_top_eV": {"+1": 2.71, "0": 3.18, "-1": 3.73}, "formation_energy_with_fermi_level_in_mid_gap_eV": 3.18, "growth_for_these_energies": {"favours_the_defect": "most", "chemical_potentials_from_elements_at_0_K_eV": {"As": -0.74}, "in_equilibrium_with": ["elemental Sb", "solid AlSb from the Materials Project", "solid AlAs from the Materials Project"]}, "unpaired_electrons": {"+1": 0, "0": 1, "-1": 0}, "capture_of_a_carrier": {"check_of_the_relaxation_energy": {"method": "r²SCAN+rVV10 in VASP, on its own structures, corrected for each cell's size", "in_the_first_supercell_at_one_k_point_eV": 0.13, "in_96_atoms_with_four_k_points_eV": 0.12}, "charge_before": -1, "captures": "hole", "zero_phonon_line_eV": 0.55, "relaxation_energy_eV": 0.13, "mean_phonon_energy_meV": 22, "huang_rhys_factor": 5.7, "classical_barrier_to_nonradiative_capture_eV": 0.36, "emission_peak_if_radiative_eV": 0.42, "emission_width_at_300_K_eV": 0.2}}, "bader_charges": {"method": "Bader's partition of r²SCAN+rVV10's density in our DFT code, on VASP's structures and spins, in units of e. They are usually much smaller than formal charges.", "by_the_cell's_charge": {"+1": {"guest": -0.48, "nearest_neighbours": [{"element": "Ga", "count": 1, "mean_charge": 0.44, "in_the_perfect_crystal": 0.4}, {"element": "Sb", "count": 2, "mean_charge": -0.84, "in_the_perfect_crystal": -1.12}]}, "0": {"guest": -1.09, "nearest_neighbours": [{"element": "Ga", "count": 1, "mean_charge": 0.45, "in_the_perfect_crystal": 0.4}, {"element": "Al", "count": 2, "mean_charge": 1.87, "in_the_perfect_crystal": 1.84}, {"element": "Sb", "count": 1, "mean_charge": -0.44, "in_the_perfect_crystal": -1.12}]}, "−1": {"guest": -1.16, "nearest_neighbours": [{"element": "Ga", "count": 1, "mean_charge": 0.45, "in_the_perfect_crystal": 0.4}, {"element": "Al", "count": 2, "mean_charge": 1.92, "in_the_perfect_crystal": 1.84}, {"element": "Sb", "count": 1, "mean_charge": -0.77, "in_the_perfect_crystal": -1.12}]}}}, "second_code": {"method": "Our DFT code repeated the stable states in r²SCAN+rVV10 as single points on VASP's structures and spins, with its own PAW files and its own energies of the elements. It then searched each for a lower electronic state, with the spin free and the atoms held. The structures, the band edges, any change in a larger supercell and any hydrogen-like estimate are taken from the first calculation, so those aren't checked.", "levels_above_valence_band": {"(+1/0)": {"VASP_eV": 0.47, "dft_eV": 0.5, "difference_as_percent_of_the_gap": 3.1}, "(0/−1)": {"VASP_eV": 0.55, "dft_eV": 0.56, "difference_as_percent_of_the_gap": 0.6}}, "formation_energy_from_the_elements_in_mid_gap": {"VASP_eV": 2.44, "dft_eV": 2.44, "difference_as_percent": 0.1}, "search_by_charge": {"+1": "It found no state more than 0.05 eV lower.", "0": "It found no state more than 0.05 eV lower.", "−1": "It found no state more than 0.05 eV lower."}}, "g0w0": {"method": "Our DFT code ran G₀W₀ from r²SCAN, without spin–orbit coupling, on the host's own cell, with a k-mesh of 5×5×3, and on the defect's closed shells, with the supercell's 48 sites and one k-point. A closed shell's quasiparticle gives the level with the atoms held, and our own code corrects that for the cell's size, taking its charge as a point. VASP's energy of the relaxation that follows is added where an electron leaves, and subtracted where one arrives. A level that takes several electrons at once is the mean of its steps. These levels weren't converged in the cell's size or checked against measurements, and a d or f level can depend strongly on the functional from which G₀W₀ starts.", "host's_gap_eV": 1.2, "levels": {"(+1/0)": {"r²SCAN+rVV10's_level_as_percent_of_HSE06's_gap": 43, "G₀W₀'s_level_above_its_valence_band_eV": 0.55, "as_percent_of_its_gap": 46, "steps": [{"from_charge": 1, "to_charge": 0, "G₀W₀'s_level_with_the_atoms_held_eV": 1.28, "r²SCAN+rVV10's_relaxation_energy_eV": 0.81, "doubt": "Relaxed from its copy nearest the initial structure, the final state lies 0.22 eV higher in this supercell, so the relaxation energy is unsure by at least that difference.", "change_in_a_larger_supercell_eV": 0.08}]}, "(0/−1)": {"r²SCAN+rVV10's_level_as_percent_of_HSE06's_gap": 50, "G₀W₀'s_level_above_its_valence_band_eV": 0.56, "as_percent_of_its_gap": 47, "steps": [{"from_charge": -1, "to_charge": 0, "G₀W₀'s_level_with_the_atoms_held_eV": 0.47, "r²SCAN+rVV10's_relaxation_energy_eV": 0.13, "change_in_a_larger_supercell_eV": -0.03}]}}}}, "HSE06": {"method": {"name": "HSE06 supercell at one k-point, with the atoms relaxed from where r²SCAN+rVV10 left them after a search in PBEsol, and corrected for its size, with r²SCAN+rVV10's changes of energy in a larger supercell of 96 atoms at four k-points", "program": "Our DFT code, after the semilocal runs in VASP 6.6.1, with our own scripts for the search, the relaxations and the size correction", "known_error": "As it's run here, against 9 measured levels of interstitials (all in Si or Ge), this method was 0.13 eV off on average, or 12% of the gap (28% at worst), where guessing mid-gap is 26% off. Any that it didn't find in the gap (2) count as at its edge. That missed our pass mark, since it lacked over a fifth of the levels. It gave no value for 1 more. The tests of the method as it's run here weren't blind: the calculation, and our rules for which values count, were refined after results on those cases had been seen, though nothing was fitted to them."}, "values": {"host_band_gap_eV": 1.09, "stable_charges": [1, -1], "further_charges_may_be_stable": true, "transition_levels": [{"charges": "+1/-1", "above_valence_band_eV": 0.53, "below_conduction_band_eV": 0.57}]}}, "DD-RSH-CAM": {"method": {"name": "DD-RSH-CAM supercell at one k-point, with the atoms relaxed from where r²SCAN+rVV10 left them after a search in PBEsol, and corrected for its size, with r²SCAN+rVV10's changes of energy in a larger supercell of 96 atoms at four k-points", "program": "Our DFT code, after the semilocal runs in VASP 6.6.1, with our own scripts for the search, the relaxations and the size correction", "known_error": "As it's run here, against 9 measured levels of interstitials (all in Si or Ge), this method was 0.23 eV off on average, or 20% of the gap (54% at worst), and mostly too high, where guessing mid-gap is 26% off. Any that it didn't find in the gap (2) count as at its edge. That missed our pass mark, since it lacked over a fifth of the levels. It gave no value for 1 more. The tests of the method as it's run here weren't blind: the calculation, and our rules for which values count, were refined after results on those cases had been seen, though nothing was fitted to them."}, "values": {"host_band_gap_eV": 1.16, "stable_charges": [1, -1], "further_charges_may_be_stable": true, "transition_levels": [{"charges": "+1/-1", "above_valence_band_eV": 0.51, "below_conduction_band_eV": 0.65}]}}}, "agreement": "The functionals r²SCAN+rVV10, HSE06 and DD-RSH-CAM agree that this defect can turn positive (a donor level) or negative (an acceptor level), but not on its charges: in r²SCAN+rVV10 it is stable at a charge of +1, 0 and −1; in HSE06 and DD-RSH-CAM at +1 and −1. A level counts here however deep it is, and needn't dope the crystal. Further charges may be stable in HSE06 and DD-RSH-CAM. The one level that can be compared is (+1/−1): HSE06 and DD-RSH-CAM put it 49% and 44% of the way up their gaps, and differ by 5% of the gap. These results aren't independent: the hybrids start from r²SCAN+rVV10's structures and spins, or from each other's, and try no other charge, and r²SCAN+rVV10 takes HSE06's band edges.", "formation_energy_from_the_elements_in_mid_gap": {"about": "The guest comes from its element at 0 K, and any atom that it replaces returns to its own, so no compound limits their chemical potentials. The Fermi level is in the middle of HSE06's gap, and each method has its own lowest charge there. The elements have r²SCAN's structures and magnetic orders in each method, but for weak moments and moves worth under 0.05 eV, and any change that r²SCAN found in a larger supercell is added in each. Unless it's noted otherwise, the r²SCAN and rev-vdW-DF2 values are VASP's, shifted by our DFT code's difference from it on single points in r²SCAN. The HSE06 value comes from the same code and supercells as its levels, with no dispersion forces. The rev-vdW-DF2 value comes from single points in VASP on r²SCAN's structures and spins, at each charge within 0.5 eV of the lowest in r²SCAN. HSE06's and rev-vdW-DF2's formation energies haven't been checked against measurements. The charge in mid-gap is 0 in r²SCAN+rVV10, −1 in HSE06, −1 in rev-vdW-DF2.", "r²SCAN+rVV10": {"program": "VASP, shifted towards our DFT code", "charge": 0, "energy_eV": 2.44}, "HSE06": {"program": "our DFT code", "charge": -1, "energy_eV": 2.55, "by_charge_with_fermi_level_at_valence_band_top_eV": {"+1": 2.04, "−1": 3.09}}, "rev-vdW-DF2": {"program": "VASP, shifted towards our DFT code", "charge": -1, "energy_eV": 2.26}, "agreement": {"on_the_sign": "they agree", "spread_eV": 0.29, "spread_as_percent_of_the_mean_size": 12}}, "explaining_quantities": {"about": "These are for the first supercell, and the charges that came out stable, except those whose energy is only an estimate. Each functional relaxes from the last one's structure, and stops once it's predicted to gain under 8 meV more (16 in r²SCAN, after its first step), so distances may be a few hundredths of an Å off its own minimum, or still the last one's. One k-point can split bonds that should be equal, by as much as 6% for a soft centre in a narrow gap, and so a splitting of that size doesn't show a real distortion. A guest's move off its site may be false too. Orbitals are Kohn–Sham ones at the supercell's one k-point, which misses the band edges, and count from that functional's own valence-band top with no correction for the cell's charge, so they aren't transition levels. The nearest atoms needn't all be bonded.", "host_band_edges_on_r²SCAN+rVV10's_structure_with_the_mean_potentials_aligned": {"r²SCAN+rVV10": {"valence_band_top_eV": 0.0, "conduction_band_bottom_eV": 0.73}, "HSE06": {"valence_band_top_eV": -0.23, "conduction_band_bottom_eV": 0.86}}, "host_static_permittivity_in_r²SCAN_principal_values": [13.6, 13.6, 13.6], "r²SCAN+rVV10": {"moments_and_shares": "within VASP's atomic spheres", "by_charge": {"+1": {"nearest_atoms_Å": {"Ga": [2.36], "Sb": [2.61, 2.67], "Al": [3.08]}, "largest_move_of_a_host_atom_Å": 0.79, "the_cell's_moment_μB": 0, "highest_filled_orbital": {"eV": -0.24, "percent_on_the_guest": 1}, "lowest_empty_orbital": {"eV": 1.04, "percent_on_the_guest": 21}}, "0": {"nearest_atoms_Å": {"Ga": [2.42], "Al": [2.56, 2.62], "Sb": [2.68]}, "largest_move_of_a_host_atom_Å": 1.49, "the_cell's_moment_μB": 1, "moment_on_the_guest_μB": 0.09, "highest_filled_orbital": {"eV": -0.11, "percent_on_the_guest": 11}, "lowest_empty_orbital": {"eV": 0.34, "percent_on_the_guest": 17}}, "-1": {"nearest_atoms_Å": {"Ga": [2.39], "Al": [2.56, 2.59], "Sb": [2.73]}, "largest_move_of_a_host_atom_Å": 1.46, "the_cell's_moment_μB": 0, "highest_filled_orbital": {"eV": 0.16, "percent_on_the_guest": 19}, "lowest_empty_orbital": {"eV": 1.54, "percent_on_the_guest": 1}}}}, "HSE06": {"moments_and_shares": "Hirshfeld's and Voronoi's, in our DFT code", "by_charge": {"+1": {"nearest_atoms_Å": {"Ga": [2.36], "Sb": [2.61, 2.65], "Al": [3.1]}, "largest_move_of_a_host_atom_Å": 0.8, "the_cell's_moment_μB": 0, "highest_filled_orbital": {"eV": -0.27, "percent_on_the_guest": 1}, "lowest_empty_orbital": {"eV": 1.45, "percent_on_the_guest": 14}}, "-1": {"nearest_atoms_Å": {"Ga": [2.39], "Al": [2.56, 2.59], "Sb": [2.72]}, "largest_move_of_a_host_atom_Å": 1.46, "the_cell's_moment_μB": 0, "highest_filled_orbital": {"eV": 0.18, "percent_on_the_guest": 15}, "lowest_empty_orbital": {"eV": 1.92, "percent_on_the_guest": 1}}}}, "DD-RSH-CAM": {"moments_and_shares": "Hirshfeld's and Voronoi's, in our DFT code", "by_charge": {"+1": {"nearest_atoms_Å": {"Ga": [2.37], "Sb": [2.61, 2.65], "Al": [3.09]}, "largest_move_of_a_host_atom_Å": 0.8, "the_cell's_moment_μB": 0, "highest_filled_orbital": {"eV": -0.26, "percent_on_the_guest": 1}, "lowest_empty_orbital": {"eV": 1.45, "percent_on_the_guest": 14}}, "-1": {"nearest_atoms_Å": {"Ga": [2.39], "Al": [2.55, 2.59], "Sb": [2.73]}, "largest_move_of_a_host_atom_Å": 1.46, "the_cell's_moment_μB": 0, "highest_filled_orbital": {"eV": 0.18, "percent_on_the_guest": 15}, "lowest_empty_orbital": {"eV": 1.92, "percent_on_the_guest": 1}}}}}, "structure": {"host": {"relaxed_in": "r²SCAN+rVV10", "relaxed_by": "our DFT code", "cell": {"a": 4.338, "c": 6.129}, "sites": [["Ga", "1a", 0, 0, 0], ["Al", "1c", 0.5, 0.5, 0.5], ["Sb", "2g", 0, 0.5, 0.2487]], "starting_structure": "an ordered model of a disordered alloy, made by putting other elements into a structure from the Materials Project or the Crystallography Open Database and relaxing it with the learned potential PET-OMat"}, "defect_in_r²SCAN+rVV10": {"supercell_vectors_Å": [[-4.338, -8.677, -6.129], [4.338, -8.677, 6.129], [-8.677, 4.338, 6.129]], "the_16_nearest_atoms_from_the_guest_by_charge_Å": {"+1": [["Ga", 0.92, 2.12, 0.49], ["Sb", 0.18, -0.95, 2.43], ["Sb", -2.02, 1.53, -0.82], ["Al", -1.86, -0.65, -2.37], ["Ga", 0.36, -3.03, 0.78], ["Al", 2.48, -0.45, -2.25], ["Sb", -1.78, -2.81, -0.79], ["Sb", 2.96, 1.89, -1.05], ["Sb", 2.51, -2.66, -0.76], ["Sb", 0.35, -0.53, -3.84], ["Al", -2.0, -0.6, 3.88], ["Ga", -4.11, 1.61, 0.81], ["Sb", 0.35, 3.87, 2.26], ["Al", 2.51, -0.56, 3.71], ["Sb", -4.05, -0.6, 2.23], ["Al", -1.7, 3.73, -2.36]], "0": [["Ga", 0.01, 1.01, -2.2], ["Al", 2.1, -1.12, 0.96], ["Al", -2.11, -1.16, 1.01], ["Sb", 0.0, -2.68, -0.09], ["Sb", -0.02, 3.16, -0.62], ["Sb", 2.2, 0.96, 2.58], ["Sb", -2.23, 0.96, 2.6], ["Al", 2.16, 3.05, 0.92], ["Al", -2.15, 3.09, 0.99], ["Ga", -0.01, 0.92, 4.06], ["Sb", -2.19, 0.92, -3.62], ["Sb", 2.2, 0.89, -3.65], ["Sb", -4.24, -1.28, -0.6], ["Ga", 0.04, -3.78, -2.4], ["Sb", 4.27, -1.24, -0.56], ["Sb", 2.17, -3.35, 2.51]], "-1": [["Ga", -0.03, -0.97, -2.18], ["Al", -2.04, 1.23, 0.94], ["Al", 2.02, 1.32, 0.93], ["Sb", 0.01, 2.73, -0.14], ["Sb", -0.04, -3.09, -0.55], ["Sb", 2.2, -0.77, 2.6], ["Sb", -2.24, -0.86, 2.62], ["Al", 2.09, -2.91, 1.02], ["Al", -2.19, -3.01, 1.04], ["Ga", -0.01, -0.84, 4.08], ["Sb", 2.21, -0.83, -3.58], ["Sb", -2.21, -0.87, -3.61], ["Sb", 4.25, 1.35, -0.51], ["Sb", -4.26, 1.31, -0.54], ["Ga", 0.02, 3.83, -2.42], ["Sb", -2.2, 3.41, 2.56]]}}}, "notes": {"on all the methods": ["Charges from +1 to −3 were calculated, in a supercell of 48 atoms whose images lie 11.5 Å apart. There, at one mean-value k-point, away from Γ, VASP relaxed 118 defect structures with PBEsol, and then, with r²SCAN+rVV10, the best at each charge that the defect held. A relaxation stops, often at its first step in the second functional, once it is predicted to gain under 4 meV more in the first or 8 meV in the second (16 after its first step), and that gain is counted. One that runs out of steps may have up to 50 meV left. The size correction (after Kumagai and Oba) uses a static permittivity of 13.6. Of the structures in PBEsol, 72 began from random places, at charges of +1, 0 and −1. An earlier best structure at each such charge was also relaxed further in PBEsol, towards a tolerance of 0.2 meV. Where PBEsol left other forms near the best there, the lowest few were relaxed in r²SCAN+rVV10 too. Last, five in PBEsol began from the best structure of a nearby charge. That stage, with its finds carried to nearby charges, lowered the first supercell's own state by 0.08 eV at +1.", "Only its likeliest places and some random ones were calculated, so a lower one may have been missed.", "A guest that takes a host atom's site, and leaves that atom between the others, can count as this defect too, but the search often misses such forms. The values aren't compared with those of the two as separate defects, which may cost less.", "Only the nearest neighbours are listed, so longer bonds may be left out.", "Every value leaves out spin–orbit coupling, which in r²SCAN+rVV10 narrows the host's gap by 0.21 eV (28%).", "The host was relaxed with its symmetry kept. On a coarser k-mesh that both codes took, VASP's gap with the supercell's PAW files differs from our DFT code's in HSE06 by +0.032 eV (+2.9%), and in DD-RSH-CAM by +0.132 eV (+11.2%). The conduction-band bottom is set by our DFT code's gap, so depths below it from VASP's cells would change by as much against VASP's own.", "DD-RSH-CAM's share of exact exchange comes from the electronic permittivity in r²SCAN, and wasn't made self-consistent. Fitted to the screening in the random-phase approximation on r²SCAN's bands, its inverse range is 1.15 Å⁻¹.", "The search can still miss a lower structure. In 91 settled defects of a random sample, twelve further random starting structures at each charge that they held lowered the least energy at some Fermi level by over 0.1 eV in 11, in r²SCAN's first supercell. The median of those falls was 0.4 eV (17% of the gap), and the largest 1.9 eV. Counting unstable charges too, 27 of 424 states fell by over 0.1 eV. This record's search had one more round than was tested there, and how often that still misses a structure wasn't measured.", "At a charge of +1, the search's last stage replaced its earlier state, for a gain of under 0.5 eV. That earlier state could still be the lower in a larger supercell or a hybrid.", "To scale any error here, 0.1 eV is 9.1% of this crystal's gap in HSE06. The tests and other runs of ours that the methods' notes cite mostly used earlier builds of the programs."], "on r²SCAN+rVV10": ["Aligned by the mean electrostatic potential, HSE06's valence-band top lies 0.23 eV below r²SCAN+rVV10's, and its conduction-band bottom 0.13 eV above r²SCAN+rVV10's, whose gap is 0.73 eV with the supercell's settings. Unless it is said below, a deep level stays put while those edges move, so its depth changes by that edge's shift.", "With r²SCAN+rVV10, VASP also relaxed the states that are stable or nearly so in a larger supercell, of 96 atoms whose images lie 15.0 Å apart, and corrected them likewise. That changed their energies by +0.10 eV at +1, +0.18 eV at 0 and +0.15 eV at −1. In that cell they and the perfect crystal were last relaxed with four k-points in place of one, which by itself changed their energies by up to 0.08 eV. The results include those changes, while the structures and the relaxation that follows a capture are the first cell's. Any other charge takes the change of the nearest one that was repeated. Counting from the valence-band top, the first cell alone gave (+1/0) at 0.39 eV; (0/−1) at 0.58 eV. A still larger cell might move the formation energy by up to as much again, either way.", "At a charge of −1, it has 1 Ga at 2.39 Å, 2 Al at 2.56 to 2.59 Å and 1 Sb at 2.73 Å, and one Sb atom has moved 1.5 Å away from it, and two Sb have formed a bond of 3.15 Å. At a charge of 0, with one unpaired electron and 52% of the atoms' spin on one Sb and one As, it has 1 Ga at 2.42 Å, 2 Al at 2.56 to 2.62 Å and 1 Sb at 2.68 Å, and one Sb atom has moved 1.5 Å away from it, and two Sb have formed a bond of 3.17 Å. At a charge of +1, it has 1 Ga at 2.36 Å and 2 Sb at 2.61 to 2.67 Å, and one Ga atom has moved 0.8 Å away from it.", "These energies put the crystal 4 meV per atom above its competing phases of other formulas, which is within the functional's error, so it is taken as level with them, which narrows the chemical potentials' range or fixes them. From its element at 0 K, whatever else that would form, it costs 0.74 eV less.", "At a charge of −1 the defect can capture a hole from the valence-band top, which frees 0.55 eV. The atoms then move, by 2.5 amu^½ Å in mass-weighted distance, and give 0.13 eV to phonons, so the emission peaks at 0.42 eV. By the forces that set off that motion, the phonons' mean energy is 22 meV, and so the Huang–Rhys factor is 5.7. That makes the band 0.12 eV wide at half its height in the cold, and 0.20 eV at 300 K. The two states' parabolas cross 0.36 eV up, which is the classical barrier to capture without light. Any error in HSE06's gap passes into these energies. Stiff modes rule the phonons' mean energy, so the Huang–Rhys factor is a lower bound. In our tests of an earlier version of this method in GaN, emission peaks were 0.15 to 0.9 eV too low, or 4 to 26% of its gap.", "With the Fermi level at the valence-band top, the formation energy is 6.17 eV at a charge of −2 and 7.72 eV at −3. By these runs those charges are never stable, and in a larger cell the defect may not keep them.", "The charge 0 is stable by only 0.04 eV, which is within this method's error, so it may not be stable at all.", "The chemical potentials rest on energies at 0 K in r²SCAN+rVV10, by our DFT code, of the elements, the host and any competing phases, each relaxed within its symmetry and searched for lower magnetic states in small cells. Those phases were picked from lists of known and predicted crystals by earlier calculations and learned potentials' estimates, so one may have been missed. Unmeasured cells that seem to be only the host with a little of the guest weren't counted."], "on HSE06": ["Our DFT code then relaxed the perfect cell and five of the defect's structures in HSE06, on the same lattice but without dispersion forces. The perfect cell's atoms moved by up to 0.01 Å, which gained 0.00 eV, and the defect's structures were given the same moves beforehand. The valence-band top and the gap of 1.09 eV are HSE06's by our DFT code for the crystal's own cell, whose atoms were relaxed likewise, but on a k-mesh and with its symmetry kept. That hardly changed the gap.", "At each structure's end our DFT code searched for a lower electronic state, with the net spin free. The atoms were held in that search, so it can miss a state that is lower only once they have moved. For the states that count it found none more than 0.03 eV lower.", "With r²SCAN+rVV10, VASP also relaxed the states that are stable or nearly so in a larger supercell, of 96 atoms whose images lie 15.0 Å apart, and corrected them likewise. That changed their energies by +0.10 eV at +1, +0.18 eV at 0 and +0.15 eV at −1. In that cell they and the perfect crystal were last relaxed with four k-points in place of one, which by itself changed their energies by up to 0.08 eV. HSE06 wasn't run in that cell, and its energies at those charges are given the same changes. Any other charge takes the change of the nearest one that was repeated.", "As the Fermi level rises through the gap, the defect's charge goes from +1 to −1. (+1/−1) lies 0.53 eV above the valence-band top and 0.57 eV below the conduction-band bottom. It takes more than one electron at once, but there the charge 0 lies 0.02 eV higher, so near that a negative U isn't shown.", "Counting from the valence-band top, the study from r²SCAN+rVV10's energies, in the same gap, has (+1/0) at 0.47 eV; (0/−1) at 0.55 eV.", "At a charge of −1, it has 1 Ga at 2.39 Å, 2 Al at 2.56 to 2.59 Å and 1 Sb at 2.72 Å, and one Sb atom has moved 1.5 Å away from it, and two Sb have formed a bond of 3.16 Å. At a charge of +1, it has 1 Ga at 2.36 Å and 2 Sb at 2.61 to 2.65 Å, and one Ga atom has moved 0.8 Å away from it.", "The defect's own relaxation in HSE06 gained 0.02 eV at +1, 0.01 eV at 0, 0.01 eV at −1, 0.02 eV at −2 and 0.01 eV at −3.", "The following capture's numbers are only for information, and aren't settled, since one of its two states isn't counted as stable. At a charge of 0 the defect can capture a hole from the valence-band top, which frees 0.55 eV. Its luminescence isn't settled, since too much of its relaxation depends on how the final state lies in the supercell, so these numbers are only for information. The atoms then rearrange, by 26.0 amu^½ Å in mass-weighted distance, and give 0.57 eV to phonons, which is more than that, so it gives off no light. An atom moves by 1.5 Å or more, even to the nearest copy of the final structure. Any error in HSE06's gap passes into these energies. So this capture's relaxation probably includes a step from one well to another, which one pair of parabolas doesn't describe, and no phonon energy, Huang–Rhys factor, barrier or width is given. The two charges' structures weren't found in matching places and orientations, and copies that are alike in the crystal can differ in energy in this supercell at its one k-point. So the final state was relaxed again from its copy nearest the initial structure, and ended 0.14 eV higher. The relaxation above is to the state as first found, and is unsure by at least that difference, which is 25% of it. This capture is at the level (+1/0), 0.55 eV above the valence-band top and 0.54 eV below the conduction-band bottom. That isn't among the levels above, since the state at a charge of 0 misses being stable by 0.02 eV where it comes nearest. In that state, with one unpaired electron and 48% of the atoms' spin on one Sb and one As, it has 1 Ga at 2.42 Å, 2 Al at 2.57 to 2.62 Å and 1 Sb at 2.66 Å, and one Sb atom has moved 1.5 Å away from it, and two Sb have formed a bond of 3.17 Å."], "on DD-RSH-CAM": ["Our DFT code then relaxed the perfect cell and five of the defect's structures in DD-RSH-CAM, on the same lattice but without dispersion forces. The perfect cell's atoms moved by up to 0.02 Å, which gained 0.02 eV, and the defect's structures were given the same moves beforehand. The valence-band top and the gap of 1.16 eV are DD-RSH-CAM's by our DFT code for the crystal's own cell, whose atoms were relaxed likewise, but on a k-mesh and with its symmetry kept. That narrowed the gap by 0.01 eV. DD-RSH-CAM's share of exact exchange falls from 100% at short range to 8% at long range, which is the inverse of the crystal's electronic permittivity, and is half way between at 0.4 Å.", "At each structure's end our DFT code searched for a lower electronic state, with the net spin free. The atoms were held in that search, so it can miss a state that is lower only once they have moved. For the states that count it found none more than 0.03 eV lower.", "With r²SCAN+rVV10, VASP also relaxed the states that are stable or nearly so in a larger supercell, of 96 atoms whose images lie 15.0 Å apart, and corrected them likewise. That changed their energies by +0.10 eV at +1, +0.18 eV at 0 and +0.15 eV at −1. In that cell they and the perfect crystal were last relaxed with four k-points in place of one, which by itself changed their energies by up to 0.08 eV. DD-RSH-CAM wasn't run in that cell, and its energies at those charges are given the same changes. Any other charge takes the change of the nearest one that was repeated.", "As the Fermi level rises through the gap, the defect's charge goes from +1 to −1. (+1/−1) lies 0.51 eV above the valence-band top and 0.65 eV below the conduction-band bottom. It takes more than one electron at once, but there the charge 0 lies 0.00 eV higher, so near that a negative U isn't shown.", "Counting from the valence-band top, the study from r²SCAN+rVV10's energies, in HSE06's gap of 1.1 eV, has (+1/0) at 0.47 eV; (0/−1) at 0.55 eV. That puts (+1/0) 0.63 eV and (0/−1) 0.54 eV below HSE06's conduction-band bottom.", "At a charge of −1, it has 1 Ga at 2.39 Å, 2 Al at 2.55 to 2.59 Å and 1 Sb at 2.73 Å, and one Sb atom has moved 1.5 Å away from it, and two Sb have formed a bond of 3.15 Å. At a charge of +1, it has 1 Ga at 2.37 Å and 2 Sb at 2.61 to 2.65 Å, and one Ga atom has moved 0.8 Å away from it.", "The defect's own relaxation in DD-RSH-CAM gained 0.01 eV at +1, 0.01 eV at 0, 0.01 eV at −1, 0.03 eV at −2 and 0.01 eV at −3.", "The following capture's numbers are only for information, and aren't settled, since one of its two states isn't counted as stable. At a charge of +1 the defect can capture an electron from the conduction-band bottom, which frees 0.64 eV. Its luminescence isn't settled, since too much of its relaxation depends on how the final state lies in the supercell, so these numbers are only for information. The atoms then rearrange, by 26.4 amu^½ Å in mass-weighted distance, and give 0.78 eV to phonons, which is more than that, so it gives off no light. An atom moves by 1.5 Å or more, even to the nearest copy of the final structure. Any error in DD-RSH-CAM's gap passes into these energies. So this capture's relaxation probably includes a step from one well to another, which one pair of parabolas doesn't describe, and no phonon energy, Huang–Rhys factor, barrier or width is given. The two charges' structures weren't found in matching places and orientations, and copies that are alike in the crystal can differ in energy in this supercell at its one k-point. So the final state was relaxed again from its copy nearest the initial structure, and ended 0.23 eV higher. The relaxation above is to the state as first found, and is unsure by at least that difference, which is 29% of it. This capture is at the level (+1/0), 0.52 eV above the valence-band top and 0.64 eV below the conduction-band bottom. That isn't among the levels above, since the state at a charge of 0 misses being stable by 0.00 eV where it comes nearest. In that state, with one unpaired electron and 46% of the atoms' spin on one Sb and one As, it has 1 Ga at 2.43 Å, 2 Al at 2.57 to 2.62 Å and 1 Sb at 2.67 Å, and one Sb atom has moved 1.5 Å away from it, and two Sb have formed a bond of 3.17 Å."]}, "run_times": ["HSE06 single point, with a search for lower states, in our DFT code, 2 runs (48 to 49 atoms): 75 to 128 s each on 8 vCPUs (AMD EPYC).", "HSE06 relaxation, with a search for lower states, in our DFT code, 7 runs (48 to 49 atoms): 73 to 386 s each on 8 vCPUs (AMD EPYC, Intel Xeon).", "HSE06 band edges of the host in our DFT code (4 atoms): 7 s on 16 vCPUs (AMD EPYC).", "HSE06 relaxation of the host's own cell in our DFT code (4 atoms): 20 s on 8 vCPUs (Intel Xeon).", "HSE06 band edges of the host in our DFT code (4 atoms): 28 s on 8 vCPUs (Intel Xeon).", "DD-RSH-CAM single point, with a search for lower states, in our DFT code, 2 runs (48 to 49 atoms): 149 to 266 s each on 8 vCPUs (AMD EPYC).", "DD-RSH-CAM relaxation, with a search for lower states, in our DFT code, 7 runs (48 to 49 atoms): 109 to 564 s each on 8 vCPUs (AMD EPYC, Intel Xeon).", "DD-RSH-CAM band edges of the host in our DFT code (4 atoms): 7 s on 16 vCPUs (AMD EPYC).", "DD-RSH-CAM relaxation of the host's own cell in our DFT code (4 atoms): 11 s on 8 vCPUs (AMD EPYC).", "DD-RSH-CAM band edges of the host in our DFT code (4 atoms): 43 s on 8 vCPUs (Intel Xeon).", "HSE06 single point of a reference in our DFT code (2 atoms): 28 s on 8 vCPUs (AMD EPYC).", "r²SCAN+rVV10 single point, with a search for lower states, in our DFT code, 4 runs (48 to 49 atoms): 33 to 200 s each on 8 vCPUs (AMD EPYC, Intel Xeon).", "r²SCAN+rVV10 single point of a reference in our DFT code (2 atoms): 8 s on 8 vCPUs (Intel Xeon).", "G₀W₀ of the host in our DFT code (4 atoms): 17 s on 16 vCPUs (AMD EPYC).", "G₀W₀ of a doped supercell in our DFT code, 2 runs (49 atoms): 69 s each on 16 vCPUs (AMD EPYC)."]}